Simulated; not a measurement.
{"formula": "Ba2NiRhGa6", "space_group": "R-3m", "property": "relaxed structure and formation energy", "method": {"name": "r²SCAN", "program": "dft", "known_error": "On alloys and other crystals with few anions or none in our tests, it missed measured formation enthalpies by 0.05 eV per atom and volumes by 1.5% on average. Its competing phases and elements may have used any of our builds. Put on one zero, their energies agreed within 0.13 meV per atom in nine of ten, but about one magnetic run in fifty ended in another state."}, "notes": ["A learned potential took the relaxation's first steps, and DFT finished it. No distortion of lower symmetry was looked for, except any that an order of spins or orbitals brings, so the crystal may be unstable against one.", "The hull is built from a list of measured and predicted phases of these elements, in the same method. Most of those were relaxed by a learned potential and then loosely by DFT, which in a few left the potential's cell as it was.", "In our tests the cohesive energies of 22 transition metals missed by 0.4 eV per atom on average, and a compound carries its elements' errors in proportion.", "The states at the Fermi level are averaged over about 0.1 eV.", "Our list of phases has no other structure of this formula, so none was compared."], "values": {"formation_energy_eV_per_atom": -0.532, "energy_above_hull_meV_per_atom": 50, "cohesive_energy_eV_per_atom": 3.65, "band_gap_eV": 0.0, "states_at_fermi_level_per_eV_per_atom": 0.37, "unenhanced_sommerfeld_coefficient_mJ_per_K2_per_mol_of_atoms": 0.87, "density_g_per_cm3": 6.62, "volume_Å3_per_atom": 21.44, "magnetic_order": "none", "dimensions_of_bonding": 3, "is_polar": false, "nearest_neighbours_Å": {"Ni–Ga": 2.43, "Rh–Ga": 2.45, "Ba–Ga": 3.44}, "neighbours": {"Ba": "12 Ga (3 at 3.44, 3 at 3.47 and 6 at 3.48 Å), 1 Rh at 3.65 Å, 3 Ni at 3.88 Å and 3 Ba at 4.11 Å", "Ni": "6 Ga at 2.43 Å", "Rh": "6 Ga at 2.45 Å and 2 Ba at 3.65 Å", "Ga": "1 Ni at 2.43 Å, 1 Rh at 2.45 Å, 4 Ga (2 at 2.69 and 2 at 3.00 Å) and 4 Ba (1 at 3.44, 1 at 3.47 and 2 at 3.48 Å)"}, "lowest_mixture_of_other_formulas": [{"formula": "BaGa2", "space_group": "P6/mmm", "share_of_atoms": 0.45, "formation_energy_eV_per_atom": -0.577, "structure_is_from": "the Materials Project"}, {"formula": "BaRh2Ga3", "space_group": "Cmcm", "share_of_atoms": 0.3, "formation_energy_eV_per_atom": -0.721, "structure_is_from": "OQMD"}, {"formula": "Ni2Ga3", "space_group": "P-3m1", "share_of_atoms": 0.25, "formation_energy_eV_per_atom": -0.426, "structure_is_from": "the Materials Project"}], "energy_above_that_mixture_meV_per_atom": 50}, "structure": {"cell": {"a": 6.581, "c": 17.149}, "sites": [["Ba", "6c", 0, 0, 0.2874], ["Ni", "3a", 0, 0, 0], ["Rh", "3b", 0, 0, 0.5], ["Ga", "18h", 0.1364, 0.8636, 0.1087]], "relaxed_in": "r²SCAN", "before_relaxation": {"source": "a calculated one from the Alexandria database", "space_group": "R-3m", "cell": {"a": 6.671, "c": 17.296}, "sites": [["Ba", "6c", 0, 0, 0.2851], ["Ni", "3a", 0, 0, 0], ["Rh", "3b", 0, 0, 0.5], ["Ga", "18h", 0.1381, 0.8619, 0.107]]}}, "notes_on_the_results": {"notes": ["The formation energy is relative to bcc Ba, ferromagnetic fcc Ni, fcc Rh and α-Ga.", "No lower state came from starting with parallel or opposed spins."]}, "run_times": {"relaxation_and_ground_state": ["The learned potential PET-OMat, first guess at the structure, which DFT may not use (10 atoms): 10 s on 4 vCPUs (AMD EPYC).", "r²SCAN single point, 6 runs (10 atoms): from 8 s (162 k-points, light settings) to 18 s (432 k-points) on 4 vCPUs (AMD EPYC), summing to 77 s.", "r²SCAN single point, 3 runs (20 atoms, spin-polarised, light settings): from 11 s (81 k-points) to 22 s (100 k-points) on 16 vCPUs (AMD EPYC), summing to 52 s.", "r²SCAN relaxation (10 atoms, 6×6×6 k-mesh, 5 steps): 12 s on 16 vCPUs (AMD EPYC).", "r²SCAN single point with band energies (10 atoms, 6×6×6 k-mesh, bands at 111 k-points): 12 s on 16 vCPUs (AMD EPYC).", "Together these used 26 vCPU-minutes."]}}